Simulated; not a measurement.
{"formula": "Rb2Li2NpSe4", "space_group": "C2/m", "property": "band gap", "method": {"name": "HSE06, without phonons or spin–orbit coupling", "program": "dft", "known_error": "We have no test on such magnets, and in our tests on four magnetic dioxides of actinides HSE06 missed the measured gap by 0.3 eV on average."}, "notes": ["Whether the gap is direct is judged in the zone of the magnetic cell, which is twice as large as the crystal's primitive cell and folds its bands.", "Spin–orbit coupling, which is left out, splits a partly filled f shell, and may change this gap markedly.", "The remaining notes are on the crystal's structure and ground state.", "A partly filled 5f shell has several states in r²SCAN, and a calculation can end in one that is up to 0.1 eV per atom above the lowest, with another gap and another ranking of the magnetic orders.", "The ground state's moments on neptunium are the spins alone, without the orbital moments that spin–orbit coupling brings. The real moments on neptunium, and their order, may be quite different, or they may vanish.", "r²SCAN puts the filled 5f levels of neptunium too high and the empty ones too low, so the real gap may be much wider than r²SCAN's.", "r²SCAN+rVV10 can choose the wrong magnetic order, or give one to a crystal that really has none."], "values": {"band_gap_eV": 2.3, "gap_type": "indirect, but nearly direct", "least_direct_gap_eV": 2.33, "band_gap_with_spin_orbit_eV": null}, "structure": {"cell": {"a": 15.427, "b": 4.256, "c": 7.903, "beta": 109.72}, "sites": [["Rb", "4i", 0.1377, 0, 0.5631], ["Li", "4i", 0.318, 0, 0.0125], ["Np", "2a", 0, 0, 0], ["Se", "4i", 0.1931, 0, 0.1663], ["Se", "4i", 0.483, 0, 0.2301]], "relaxed_in": "r²SCAN+rVV10", "starting_structure": "a calculated one from the Alexandria database"}, "ground_state": {"method": "r²SCAN+rVV10", "program": "dft", "energy_above_hull_meV_per_atom": 0, "band_gap_eV": 1.27, "band_gap_with_spin_orbit_eV": 1.08, "magnetic_order": "antiferromagnetic"}, "notes_on_the_results": {"notes": ["HSE06 with spin–orbit coupling isn't set up here for magnets. The change that the coupling makes in r²SCAN+rVV10 would leave a gap of 2.11 eV, but what it does to this partly filled shell there needn't hold in HSE06."]}, "run_times": {"this_property": ["HSE06 single point with band energies, 2 runs (18 atoms, 18 k-points, bands at 8 k-points, spin-polarised): 21 min each on 16 vCPUs (Intel Xeon).", "PBEsol+U single point, 2 runs (18 atoms, 8 k-points, spin-polarised): 21 s to 3.3 min each on 4 vCPUs (Intel Xeon).", "PBEsol+U search for the lowest filling of the orbitals (18 atoms, 8 k-points, spin-polarised, light settings): 5.5 min on 4 vCPUs (Intel Xeon).", "Together these used 12 vCPU-hours."]}}